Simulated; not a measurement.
{"formula": "LaCuSnTeSe2", "space_group": "Cmcm", "property": "band gap under pressure", "method": {"name": "r²SCAN+rVV10, from cells of slightly less and more volume with the shape and atoms relaxed, at 0 K", "program": "dft", "known_error": "In our tests of r²SCAN on nine mostly stiff crystals without moments, the gap's dE/d ln V was on average 1.0 eV from the measured one and its dE/dP 7 meV per GPa, though a soft crystal's error per GPa can be many times that."}, "notes": ["The slopes leave out spin–orbit coupling, which can change them.", "The remaining notes are on the crystal's structure and ground state.", "r²SCAN+rVV10 puts Cu's and Ag's filled d levels too high, so such a compound's gap is typically 0.6 to 1.1 eV too narrow, and can close."], "caution": "Some of these results are doubtful; see the notes after them.", "values": {"gap_slope_with_pressure_meV_per_GPa": null, "gap_slope_with_log_volume_eV": null, "least_direct_gap_slope_with_log_volume_eV": -1.6, "hydrostatic_bulk_modulus_GPa": 40.4}, "structure": {"cell": {"a": 4.181, "b": 13.525, "c": 11.672}, "sites": [["La", "4a", 0, 0, 0], ["Cu", "4c", 0, 0.4705, 0.25], ["Sn", "4c", 0, 0.7825, 0.25], ["Te", "4c", 0, 0.0936, 0.25], ["Se", "8f", 0, 0.3594, 0.0836]], "relaxed_in": "r²SCAN+rVV10", "starting_structure": "a calculated one from the Open Quantum Materials Database"}, "ground_state": {"method": "r²SCAN+rVV10", "program": "dft", "energy_above_hull_meV_per_atom": 131, "band_gap_eV": 1.05, "band_gap_with_spin_orbit_eV": 0.98, "magnetic_order": "none"}, "notes_on_the_results": {"notes": ["With 2% less and more volume (steps of 0.02 in ln V), and the shape and atoms relaxed, the pressure changes by +0.85 and −0.77 GPa, which is a bulk modulus of 40.4 GPa. Each 1% of volume changes a by 0.19%, b by 0.56% and c by 0.24%.", "The r²SCAN+rVV10 gap changes by −8 meV when squeezed and by −9 meV when stretched. Those make no single slope, as the top of the valence bands moves to another k-point when squeezed. The squeezed side alone gives a dE/d ln V of 0.42 eV and the stretched side −0.45, and neither counts as a result.", "The least direct gap changes by +31 meV when squeezed and by −33 meV when stretched, so its dE/d ln V is −1.60 eV and its dE/dP is 39.6 meV per GPa.", "A small strain leads to a lower energy, so the structure may be unstable, and these results are for it with its symmetry kept."]}, "run_times": {"this_property": ["r²SCAN+rVV10 relaxation in a fixed cell, 6 runs (12 atoms, 108 k-points): from 7 s (1 step) to 17 s (5 steps) on 16 vCPUs (AMD EPYC), summing to 78 s.", "r²SCAN+rVV10 single point with band energies, 3 runs (12 atoms, 40 k-points, bands at 35 k-points): 8 to 10 s each on 16 vCPUs (AMD EPYC), summing to 27 s.", "Together these used 28 vCPU-minutes."]}}